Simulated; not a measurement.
{"formula": "CeOsSi", "space_group": "P4/nmm", "property": "shifts of the vibrations at Γ with pressure", "method": {"name": "harmonic modes at Γ, from force constants by displacements in r²SCAN, in cells with 2% less and more volume, with the shape and atoms relaxed, in the same magnetic order", "program": "The DFT code, with our own scripts for the modes and their slopes", "known_error": "In our only test on a metal, Sb, the slope was nearly twice the measured one, while in 14 insulators without moments, half of 62 measured slopes, all under 10 cm⁻¹ per GPa, were met within 0.4."}, "notes": ["A Grüneisen parameter is −d ln ν/d ln V, and a slope is that times the frequency over the bulk modulus, both at zero pressure and 0 K.", "In our tests, two codes' Grüneisen parameters differed by up to 0.15 for lines above 170 cm⁻¹, and mostly by up to 0.4 for those from 90 to 150, and none under 90 was compared. For a line near 90 cm⁻¹ that pressure softens fast, they were −5.9 and −4.4.", "In our tests on 20 non-magnetic metals in r²SCAN, 1.5 times the k-points along each axis changed the highest line's Grüneisen parameter by 3% or less in 18, and by 10 and 14% in the other two.", "The k-points can move a metal's low modes far: in our tests a denser mesh raised one by half in one metal, and made a large imaginary one real in another.", "The values leave out spin–orbit coupling.", "The remaining notes are on the crystal's structure and ground state.", "A real form can lie above another if it is made at high pressure or temperature. DFT can also misrank two forms, as r²SCAN puts rutile above anatase, and hcp Co above bcc.", "r²SCAN leaves the 4f electron of trivalent Ce at the Fermi level, which can make an insulator a metal. A partly filled 4f shell has several states in r²SCAN, and a calculation can end in one that is up to 0.1 eV per atom above the lowest.", "r²SCAN can give a metal moments that are too large, or that the real one lacks, and can choose the wrong order."], "caution": "Some of these results are doubtful; see the notes after them.", "values": {"highest_mode_slope_cm-1_per_GPa": 2.5, "highest_mode_gruneisen_parameter": 0.54, "least_gruneisen_parameter_of_modes_from_50_cm-1": 0.36, "modes": [{"frequency_cm-1": 98, "symmetry": "Eg", "allowed_in": "Raman", "gruneisen_parameter": 0.8, "slope_cm-1_per_GPa": 1.0, "kinetic_energy_and_motion": "Ce 99%"}, {"frequency_cm-1": 115, "symmetry": "Eu", "allowed_in": "infrared", "gruneisen_parameter": 0.8, "slope_cm-1_per_GPa": 1.1, "kinetic_energy_and_motion": "Ce 59%, Os 40%"}, {"frequency_cm-1": 126, "symmetry": "A2u", "allowed_in": "infrared", "gruneisen_parameter": 1.2, "slope_cm-1_per_GPa": 1.9, "kinetic_energy_and_motion": "Ce 60%, Os 38%"}, {"frequency_cm-1": 130, "symmetry": "A1g", "allowed_in": "Raman", "gruneisen_parameter": 1.6, "slope_cm-1_per_GPa": 2.7, "kinetic_energy_and_motion": "Ce 99%"}, {"frequency_cm-1": 134, "symmetry": "B1g", "allowed_in": "Raman", "gruneisen_parameter": 0.6, "slope_cm-1_per_GPa": 1.1, "kinetic_energy_and_motion": "Os 100%"}, {"frequency_cm-1": 161, "symmetry": "Eg", "allowed_in": "Raman", "gruneisen_parameter": 0.4, "slope_cm-1_per_GPa": 0.9, "kinetic_energy_and_motion": "Os 89%"}, {"frequency_cm-1": 329, "symmetry": "A2u", "allowed_in": "infrared", "gruneisen_parameter": 0.94, "slope_cm-1_per_GPa": 4.0, "kinetic_energy_and_motion": "Si 90%; stretches Os–Si"}, {"frequency_cm-1": 334, "symmetry": "A1g", "allowed_in": "Raman", "gruneisen_parameter": 0.36, "slope_cm-1_per_GPa": 1.5, "kinetic_energy_and_motion": "Si 99%; stretches Os–Si"}, {"frequency_cm-1": 350, "symmetry": "Eu", "allowed_in": "infrared", "gruneisen_parameter": 0.63, "slope_cm-1_per_GPa": 2.8, "kinetic_energy_and_motion": "Si 92%; stretches Os–Si"}, {"frequency_cm-1": 353, "symmetry": "Eg", "allowed_in": "Raman", "gruneisen_parameter": 0.54, "slope_cm-1_per_GPa": 2.5, "kinetic_energy_and_motion": "Si 89%; stretches Os–Si"}], "bulk_modulus_GPa": 78, "percent_change_of_axes_for_1_percent_of_volume": {"a": 0.21, "c": 0.59}}, "structure": {"origin_choice": 2, "cell": {"a": 4.215, "c": 6.901}, "sites": [["Ce", "2c", 0.25, 0.25, 0.3181], ["Os", "2a", 0.75, 0.25, 0], ["Si", "2c", 0.25, 0.25, 0.8224]], "relaxed_in": "r²SCAN", "starting_structure": "a measured one from the Crystallography Open Database"}, "ground_state": {"method": "r²SCAN", "program": "dft", "energy_above_hull_meV_per_atom": 19, "magnetic_order": "antiferromagnetic", "kind_of_order_is_decided_in_this_method": false}, "notes_on_the_results": {"notes": ["If it's really a metal, free electrons largely hide the infrared lines.", "A separate calculation of its harmonic spectrum, by frozen waves, found no imaginary mode at its own wavevectors.", "The remaining notes are on the crystal's structure and ground state.", "The crystal lies 19 meV per atom above another structure of this formula, one from Alexandria in space group Pnma.", "The magnetic order is undecided, since the lowest states are too close to rank with confidence."]}, "run_times": {"this_property": ["r²SCAN relaxation in a fixed cell, 7 runs (12 atoms, 392 k-points, spin-polarised): from 61 s to 2.4 min (both of those: 3 steps) on 16 vCPUs (AMD EPYC), summing to 12 min.", "r²SCAN finite-difference Γ-point phonons with their ground state, 3 runs (12 atoms, 392 k-points, spin-polarised): 6.8 to 25 min each on 16 vCPUs, summing to 54 min.", "Together these used 18 vCPU-hours."]}}